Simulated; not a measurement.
{"formula": "CsHSO4", "space_group": "P2_1/c", "property": "effective masses", "method": {"name": "r²SCAN without spin–orbit coupling or phonons, as the bare bands' conductivity masses, averaged over each edge's carriers at 300 K", "program": "The DFT code and BoltzTraP2 26.3.1", "known_error": "We have no test on bands as narrow as its holes', whose masses depend strongly on the functional, and whose real carriers often hop as small polarons, while in our tests the electrons' masses of 12 semiconductors were 8% off HSE06's."}, "notes": ["A carrier's mass is the harmonic mean over directions.", "The distance to the next band is the least at one k-point, among the states within 0.1 eV of the edge.", "A density-of-states mass gives the effective density of states at 300 K, and can lie under the conductivity mass where a band isn't parabolic.", "Values are capped at 50 mₑ. A heavier mass is only rough, and the interpolation's noise can make it far too light.", "The remaining notes are on the crystal's structure and ground state.", "The gap in r²SCAN is typically 20 to 30% too narrow, by our tests."], "structure": {"cell": {"a": 8.188, "b": 5.8, "c": 11.077, "beta": 119.08}, "sites": [["Cs", "4e", 0.2144, 0.2416, 0.3466], ["H", "4e", 0.4664, 0.5096, 0.7169], ["S", "4e", 0.2556, 0.7336, 0.1022], ["O", "4e", 0.1076, 0.7376, 0.9604], ["O", "4e", 0.1972, 0.746, 0.2068], ["O", "4e", 0.3716, 0.539, 0.6167], ["O", "4e", 0.3871, 0.5402, 0.1291]], "relaxed_in": "r²SCAN", "starting_structure": "a calculated one from the Materials Project"}, "values": {"electron_mass_mₑ": 0.5, "electron_masses_by_direction_mₑ": {"at 20° from [101]": 0.49, "along b": 0.5, "along [10−1]": 0.52}, "electron_density_of_states_mass_mₑ": 0.5, "effective_density_of_conduction_states_at_300_K_per_cm3": 8.8e+18, "conduction_bottom_at": "Γ", "distance_to_the_next_conduction_band_eV": 1.35, "hole_mass_mₑ": 41, "hole_masses_by_direction_mₑ": {"at 8° from c": 26, "along b": "over 50", "at 8° from the normal to the bc plane": "over 50"}, "hole_density_of_states_mass_mₑ": 21, "effective_density_of_valence_states_at_300_K_per_cm3": 2.3e+21, "valence_top_at": "Γ", "distance_to_the_next_valence_band_eV": 0.0}, "ground_state": {"method": "r²SCAN", "program": "dft", "energy_above_hull_meV_per_atom": 0, "magnetic_order": "none"}, "notes_on_the_results": {"notes": ["Holes, whose edge lies at Γ: 25.5 mₑ at 8° from c, 55 along b and 66 at 8° from the normal to the bc plane, with a harmonic mean of 41.3. Their density-of-states mass, with all bands and valleys, is 20.5 mₑ. At the edge's own wavevector, the next band lies 0.05 eV lower. Among the states within 0.1 eV of the edge, that vertical distance falls to zero."]}, "run_times": {"this_property": ["r²SCAN single point with band energies, 5 runs (28 atoms, 24 k-points): from 11 s (bands at 39 k-points) to 42 s (bands at 320 k-points) on 16 vCPUs (AMD EPYC), summing to 2.2 min.", "r²SCAN single point with band energies (28 atoms, 24 k-points, bands at 1 k-point): 13 s on 4 vCPUs (AMD EPYC).", "BoltzTraP2, band interpolation and Boltzmann transport (28 atoms, 9 bands, 217 irreducible k-points): 6 s on 4 vCPUs (AMD EPYC).", "Together these used 36 vCPU-minutes."]}}